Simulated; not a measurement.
{"formula": "Cr2IrB2", "space_group": "Immm", "property": "magnetic ordering temperature, exchange couplings and magnons", "method": {"name": "r²SCAN linear response, with a classical Monte Carlo", "program": "The DFT code and UppASD 6.0.2"}, "notes": ["The spins are turned slightly, with all the electrons free to relax, and the energy is mapped on E = −Σ J e·e over pairs of unit vectors, so a positive J favours parallel spins.", "The model leaves out anisotropy, which can hold a collinear order against a small gain.", "The Curie–Weiss temperature is much rougher than an ordering temperature, and can have the wrong sign where couplings compete.", "A coupling's neighbours are the number of such pairs that an atom of its first site has, on average.", "The values leave out spin–orbit coupling.", "The remaining notes are on the crystal's structure and ground state.", "r²SCAN puts the magnetic metals Cr, Fe and Co too low in energy beside many of their compounds, so one that has been made can seem unstable, most of all where that element is among its competing phases.", "r²SCAN can give a metal moments that are too large, or that the real one lacks, and can choose the wrong order.", "r²SCAN's large moments on Cr made several metals' volumes over 5% too large in our tests."], "caution": "Some of these results are doubtful; see the notes after them.", "structure": {"cell": {"a": 3.355, "b": 4.532, "c": 6.952}, "sites": [["Cr", "4i", 0, 0, 0.2966], ["Ir", "2b", 0, 0.5, 0.5], ["B", "4g", 0, 0.3079, 0]], "relaxed_in": "r²SCAN", "starting_structure": "a guess, made by putting other elements into a known structure and scaling its cell"}, "values": {"neel_temperature_K": null, "mean_field_temperature_K": null, "curie_weiss_temperature_K": -854, "model_keeps_the_order": false, "magnon_bandwidth_meV": null, "mean_spins_with_what_they_induce_μB": {"Cr": 2.57}, "chief_couplings": [{"pair": "Cr–Cr", "distance_Å": 2.83, "neighbours": 1, "spins": "parallel", "J_meV": -66.7}, {"pair": "Cr–Cr", "distance_Å": 2.89, "neighbours": 4, "spins": "opposed", "J_meV": -36.3}, {"pair": "Cr–Cr", "distance_Å": 3.35, "neighbours": 2, "spins": "parallel", "J_meV": 3.4}, {"pair": "Cr–Cr", "distance_Å": 4.12, "neighbours": 1, "spins": "parallel", "J_meV": -6.1}, {"pair": "Cr–Cr", "distance_Å": 4.39, "neighbours": 2, "spins": "parallel", "J_meV": -23.8}, {"pair": "Cr–Cr", "distance_Å": 4.48, "neighbours": 8, "spins": "opposed", "J_meV": -5.8}, {"pair": "Cr–Cr", "distance_Å": 4.53, "neighbours": 2, "spins": "parallel", "J_meV": -9.9}, {"pair": "Cr–Cr", "distance_Å": 5.32, "neighbours": 2, "spins": "parallel", "J_meV": 27.6}, {"pair": "Cr–Cr", "distance_Å": 5.34, "neighbours": 2, "spins": "parallel", "J_meV": 31.1}]}, "ground_state": {"method": "r²SCAN", "program": "dft", "energy_above_hull_meV_per_atom": 100, "magnetic_order": "antiferromagnetic"}, "notes_on_the_results": {"notes": ["In this calculation it is a metal. The moment on Ir (0.10 μB) counts as induced, and not as a spin. Induced moments are by Hirshfeld's partitioning.", "All of one atom's couplings add up to: Cr +197 meV. In such a sum each counts as positive where it favours this order. The model fades them out between 12 and 24 Å, and each sum is of the faded ones, though the chief couplings are given whole. In the model, parallel spins lie 209 meV per spin above this order, with the structure held.", "Cooled in UppASD, the model ends in another collinear order, 34 meV per spin below this order. That gain is 25.8% of the cooled state's energy. In that state the Cr–Cr pairs at 2.83 Å that are parallel in this order have a mean cosine of −1.00, and the Cr–Cr pairs at 2.89 Å that are opposed in this order have a mean cosine of 0.00.", "In a classical Monte Carlo (UppASD) the cooled state orders at 746 K, against 1030 K in mean field. Since that state isn't the collinear order that was calculated, neither of its temperatures is given as a value. Couplings from small turns may not hold so far from the calculated order, so they suggest only that turning some spins would lower it.", "The response is on a k-mesh of 864 points, with a smearing of 0.1 eV.", "A metal's distant couplings converge slowly. In our test on 142 metals of up to 16 atoms, by the force theorem, a k-mesh 1.5 times as fine, with the couplings faded out by 36 Å, changed the mean-field temperature by a median 1%. It changed those stiffnesses and magnon speeds that we would give as values by a median 3%, and one in ten by over 14%, and it reversed the order's stability against small turns in 9 of the metals.", "The remaining notes are on the crystal's structure and ground state.", "Another structure of this formula, one from the Materials Project in space group Cmcm, lies 98 meV per atom below the crystal."]}, "run_times": {"this_property": ["r²SCAN single point (10 atoms, 140 k-points, spin-polarised, light settings): 8 s on 4 vCPUs (Intel Xeon).", "r²SCAN single point with exchange couplings (10 atoms, 864 k-points, spin-polarised): 21 min on 8 vCPUs (Intel Xeon).", "UppASD, classical Heisenberg Monte Carlo temperature scan with the model's ground state (4 spins and 4,378 couplings per cell, supercells of some thousands of spins): 10 min on 4 vCPUs (AMD EPYC).", "Together these used 3.6 vCPU-hours."]}}